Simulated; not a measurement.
{"formula": "RbYCl4", "space_group": "C2/c", "property": "band gap", "method": {"name": "HSE06, without phonons or spin–orbit coupling, but for the values that name the coupling", "program": "dft"}, "notes": ["Coordinates of k are in the reciprocal axes of the conventional cell."], "values": {"band_gap_eV": 5.93, "gap_type": "direct", "valence_top_at": "zone-boundary point k = (0, 1, 0)", "conduction_bottom_at": "zone-boundary point k = (0, 1, 0)", "least_direct_gap_eV": 5.93, "band_gap_with_spin_orbit_eV": 5.92}, "structure": {"cell": {"a": 9.487, "b": 14.376, "c": 6.738, "beta": 124.96}, "sites": [["Rb", "4e", 0, 0.1343, 0.25], ["Y", "4e", 0, 0.588, 0.25], ["Cl", "8f", 0.1593, 0.2891, 0.6818], ["Cl", "8f", 0.2068, 0.461, 0.2162]], "relaxed_in": "r²SCAN+rVV10", "starting_structure": "a calculated one from the Alexandria database"}, "ground_state": {"method": "r²SCAN+rVV10", "program": "dft", "energy_above_hull_meV_per_atom": 52, "band_gap_eV": 5.02, "magnetic_order": "none"}, "notes_on_the_results": {"notes": ["The gap with spin–orbit coupling is HSE06's, less the 0.01 eV that the coupling takes from the gap in r²SCAN on this structure.", "The remaining notes are on the crystal's structure and ground state.", "Another structure of this formula, one built by analogy with a form of NaYCl₄, in space group P-1, lies 33 meV per atom below the crystal."], "on_the_method": {"known_error": "In our tests on ten ionic halides to which it gave 4 to 6 eV, HSE06 was 1.1 to 2.6 eV narrower than the measured band gap."}}, "run_times": {"this_property": ["HSE06 single point with band energies (12 atoms, 16 k-points, bands at 2 k-points): 14 s on 16 vCPUs (AMD EPYC).", "r²SCAN single point, 2 runs (12 atoms): 5 s (36 k-points) and 9 s (120 k-points) on 4 vCPUs (AMD EPYC).", "r²SCAN single point with band energies (12 atoms, 36 k-points, bands at 78 k-points): 15 s on 16 vCPUs (Intel Xeon).", "r²SCAN single point with band energies, 2 runs (12 atoms, 36 k-points): 8 s (bands at 28 k-points) and 14 s (bands at 17 k-points) on 4 vCPUs (AMD EPYC).", "r²SCAN+SOC single point with band energies (12 atoms, 36 k-points, with a search for the band edges over many further k-points): 12 s on 16 vCPUs (Intel Xeon).", "Together these used 13 vCPU-minutes.", "Of these, the runs added for a study of the band edges with spin–orbit coupling (methods run: r²SCAN, r²SCAN+SOC) used 9.6 vCPU-minutes.", "A calculation may also rest on runs that weren't added for it."]}}